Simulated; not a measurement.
{"formula": "K2MnF6", "space_group": "P6_3mc", "property": "phonon spectrum", "method": {"name": "harmonic phonons by finite displacements in r²SCAN+U", "program": "The DFT code for the forces and phonopy 4.13 for the dynamical matrices, with our own scripts for the force constants, their interpolation and the sums", "known_error": "In our tests of r²SCAN on magnetic insulators, mostly with a U, the highest optical frequency at Γ, without any longitudinal shift, was typically 1% from the measured one and at worst 35% (17 crystals), and the entropy, which lacks the spins' part, up to 22% too low (4). Those tests had phonopy's usual interpolation, and not this one, which hasn't been tested against measurement. It's least sure for the softest sound waves, which it can make too stiff or too soft, and so for the displacements, above all in layers, chains or molecules."}, "notes": ["The force constants are from frozen waves at 4 distinct wavevectors, on a superlattice that is at least 11 Å across.", "The LO–TO splitting is from Born charges and ε∞ found by perturbation theory with PBEsol+U, on the crystal as relaxed in PBEsol+U, with a U of 3.9 eV on Mn, so the longitudinal modes and the highest frequency are less sure than the rest.", "The sums over the modes are given whether or not the crystal survives to each temperature, and leave out anharmonicity, thermal expansion and the spins' part.", "An instability between the calculated wavevectors could be missed, as could a weak one to a uniform strain.", "The Debye temperature is that of a Debye spectrum with the same mean frequency, and can lie far from the usual one, which rests on the sound waves.", "The remaining notes are on the crystal's structure and ground state.", "In our tests on five chlorides and bromides, the gap in r²SCAN with a U was up to 1.5 eV too narrow. We have tested no fluoride, whose gap may be several eV too narrow.", "r²SCAN+U can choose the wrong magnetic order, or give one to a crystal that really has none."], "caution": "The crystal's structure or ground state is in some doubt; see the notes after the results.", "values": {"has_imaginary_modes": false, "highest_frequency_cm-1": 682, "optical_frequencies_at_gamma_cm-1": [55, 55, 68, 68, 74, 83, 83, 89, 101, 105, 113, 113, 113, 123, 123, 128, 137, 137, 137, 137, 141, 219, 219, 225, 225, 228, 232, 294, 296, 299, 299, 304, 304, 331, 335, 335, 337, 337, 338, 504, 504, 510, 510, 597, 597, 612, 612, 620, 624, 624, 681], "frequencies_at_zone_boundary_cm-1": {"A": [36, 36, 36, 36, 66, 66, 77, 77, 77, 77, 82, 82, 113, 113, 119, 119, 119, 119, 136, 136, 136, 136, 158, 158, 221, 221, 221, 221, 230, 230, 295, 295, 302, 302, 302, 302, 336, 336, 336, 336, 338, 338, 507, 507, 507, 507, 598, 598, 618, 618, 618, 618, 682, 682], "M": [57, 58, 66, 74, 79, 81, 85, 88, 90, 93, 94, 95, 106, 106, 111, 117, 117, 120, 129, 134, 136, 141, 147, 162, 213, 221, 223, 225, 237, 239, 284, 287, 294, 297, 307, 310, 328, 330, 335, 336, 342, 347, 504, 510, 520, 524, 594, 595, 613, 616, 628, 628, 653, 676], "L": [62, 62, 64, 64, 77, 77, 86, 86, 94, 94, 96, 96, 109, 109, 111, 111, 115, 115, 135, 135, 139, 139, 154, 154, 217, 217, 224, 224, 238, 238, 284, 284, 296, 296, 309, 309, 330, 330, 335, 335, 344, 344, 507, 507, 523, 523, 594, 594, 615, 615, 620, 620, 668, 668]}, "dispersion_cm-1": {"(ζ, 0, 0)": {"ζ = 0": [0, 0, 0, 55, 55, 68, 68, 73, 83, 84, 89, 101, 105, 113, 113, 113, 123, 128, 129, 137, 137, 137, 141, 182, 219, 219, 225, 225, 228, 232, 294, 296, 299, 299, 304, 304, 331, 335, 337, 337, 338, 339, 504, 504, 510, 510, 597, 597, 612, 620, 624, 624, 677, 681], "ζ = 1/4*": [34, 38, 63, 66, 71, 73, 81, 83, 85, 92, 93, 94, 98, 103, 112, 114, 119, 124, 129, 134, 136, 141, 148, 173, 216, 220, 223, 225, 232, 236, 288, 292, 297, 301, 303, 307, 329, 334, 334, 337, 340, 344, 503, 510, 513, 516, 596, 596, 613, 616, 626, 638, 657, 677], "ζ = 1/2": [57, 58, 66, 74, 79, 81, 85, 88, 90, 93, 94, 95, 106, 106, 111, 117, 117, 120, 129, 134, 136, 141, 147, 162, 213, 221, 223, 225, 237, 239, 284, 287, 294, 297, 307, 310, 328, 330, 335, 336, 342, 347, 504, 510, 520, 524, 594, 595, 613, 616, 628, 628, 653, 676]}, "(ζ, ζ, 0)": {"ζ = 0": [0, 0, 0, 55, 55, 68, 68, 73, 83, 84, 89, 101, 105, 113, 113, 113, 123, 128, 129, 137, 137, 137, 141, 182, 219, 219, 225, 225, 228, 232, 294, 296, 299, 299, 304, 304, 331, 335, 337, 337, 338, 339, 504, 504, 510, 510, 597, 597, 612, 620, 624, 624, 677, 681], "ζ = 1/3*": [66, 66, 76, 80, 80, 87, 90, 91, 91, 94, 97, 99, 99, 99, 106, 106, 118, 118, 135, 137, 137, 148, 149, 149, 217, 219, 219, 226, 239, 239, 285, 285, 298, 301, 303, 303, 328, 328, 339, 341, 341, 344, 510, 510, 513, 519, 594, 594, 620, 620, 631, 644, 644, 660], "ζ = 1/2": [57, 58, 66, 74, 79, 81, 85, 88, 90, 93, 94, 95, 106, 106, 111, 117, 117, 120, 129, 134, 136, 141, 147, 162, 213, 221, 223, 225, 237, 239, 284, 287, 294, 297, 307, 310, 328, 330, 335, 336, 342, 347, 504, 510, 520, 524, 594, 595, 613, 616, 628, 628, 653, 676]}, "(0, 0, ζ)": {"ζ = 0": [0, 0, 0, 55, 55, 68, 68, 73, 83, 83, 89, 105, 113, 113, 113, 114, 123, 123, 137, 137, 137, 137, 141, 167, 219, 219, 225, 225, 228, 232, 294, 296, 299, 299, 304, 304, 335, 335, 337, 337, 337, 338, 504, 504, 510, 510, 597, 598, 612, 612, 624, 624, 677, 681], "ζ = 1/4*": [19, 19, 34, 49, 49, 72, 72, 76, 81, 81, 87, 92, 113, 114, 115, 115, 122, 122, 137, 137, 137, 137, 148, 165, 219, 219, 224, 224, 229, 232, 294, 296, 300, 300, 303, 303, 335, 335, 336, 336, 337, 338, 505, 505, 509, 509, 597, 598, 614, 614, 622, 622, 679, 682], "ζ = 1/2": [36, 36, 36, 36, 66, 66, 77, 77, 77, 77, 82, 82, 113, 113, 119, 119, 119, 119, 136, 136, 136, 136, 158, 158, 221, 221, 221, 221, 230, 230, 295, 295, 302, 302, 302, 302, 336, 336, 336, 336, 338, 338, 507, 507, 507, 507, 598, 598, 618, 618, 618, 618, 682, 682]}}, "density_of_states": {"bin_width_cm-1": 40, "percent_of_modes": [1, 10, 22, 11, 1, 11, 0, 11, 11, 0, 0, 0, 7, 1, 4, 7, 4, 0]}, "mean_frequency_cm-1": 272, "mean_frequency_by_element_cm-1": {"K": 119, "Mn": 386, "F": 303}, "debye_temperature_of_the_mean_frequency_K": 521, "widest_gap_cm-1": 156, "branch_groups": [{"branches": 24, "range_cm-1": [0, 182], "kinetic_energy_percent": {"K": 50, "F": 42}}, {"branches": 6, "range_cm-1": [213, 240], "kinetic_energy_percent": {"F": 100}}, {"branches": 6, "range_cm-1": [284, 310], "kinetic_energy_percent": {"F": 98}}, {"branches": 6, "range_cm-1": [327, 347], "kinetic_energy_percent": {"F": 82, "Mn": 18}}, {"branches": 4, "range_cm-1": [503, 524], "kinetic_energy_percent": {"F": 99}}, {"branches": 2, "range_cm-1": [593, 598], "kinetic_energy_percent": {"F": 98}}, {"branches": 6, "range_cm-1": [612, 682], "kinetic_energy_percent": {"F": 55, "Mn": 45}}], "zero_point_energy_meV_per_atom": 50.5, "vibrational_free_energy_meV_per_atom": {"50 K": 50, "100 K": 47, "200 K": 32, "298 K": 8, "600 K": -105, "1000 K": -311}, "vibrational_entropy_J_per_K_mol_atoms": {"50 K": 3.1, "100 K": 9.2, "200 K": 19.6, "298 K": 27.4, "600 K": 43.1, "1000 K": 55.5}, "isochoric_heat_capacity_J_per_K_mol_atoms": {"50 K": 6.0, "100 K": 11.8, "200 K": 18.0, "298 K": 20.9, "600 K": 23.7, "1000 K": 24.5}, "isochoric_specific_heat_at_298_K_J_per_g_K": 0.761, "mean_on_site_force_constant_N_per_m": {"K": 36, "Mn": 679, "F": 141}, "rms_displacement_along_one_axis_at_298_K_Å": {"K": 0.139, "Mn": 0.107, "F": 0.148}, "rms_displacement_along_one_axis_at_0_K_Å": {"K": 0.063, "Mn": 0.043, "F": 0.071}, "rms_displacement_by_axis_at_298_K_Å": {"K": {"c": 0.146, "perpendicular to c": 0.135}, "Mn": {"c": 0.112, "perpendicular to c": 0.104}, "F": {"c": 0.153, "perpendicular to c": 0.146}}}, "structure": {"cell": {"a": 5.679, "c": 9.236}, "sites": [["K", "2a", 0, 0, 0], ["K", "2b", "1/3", "2/3", 0.2271], ["Mn", "2b", "1/3", "2/3", 0.8443], ["F", "6c", 0.1794, 0.8206, 0.7362], ["F", "6c", 0.4825, 0.5175, 0.9592]], "relaxed_in": "r²SCAN+U (U = 1.7 eV on Mn)", "starting_structure": "a calculated one from the Materials Project"}, "ground_state": {"method": "r²SCAN+U", "program": "dft", "energy_above_hull_meV_per_atom": 0, "magnetic_order": "ferromagnetic", "kind_of_order_is_decided_in_this_method": false}, "notes_on_the_results": {"notes": ["For the interpolation, each force constant, apart from the dipoles' part, which is summed by Ewald's method, is shared among its pair's periodic images, with weights that fall as the seventh power of their distance, and the shares are then adjusted to meet Born and Huang's conditions of rotational invariance and zero stress. That leaves the modes at the superlattice's own wavevectors as they were calculated.", "The optical frequencies at Γ are without the shift of the longitudinal modes, which takes none above the highest.", "The zone's boundary is listed only where a wave doubles the cell. The softest mode there has 49% of its kinetic energy on F, 29% on K and 22% on Mn, and moves the atoms mostly perpendicular to c.", "The forces are those of its calculated ferromagnetic order at 0 K.", "The dispersion's lines are in the reciprocal axes of the conventional cell, and run from Γ up to the wave that doubles the primitive cell. A point with * is interpolated, which is least sure for the lowest branches, and can make a real mode imaginary, or an imaginary one real. At ζ = 0 the longitudinal modes have their shift for that direction.", "The remaining notes are on the crystal's structure and ground state.", "The magnetic order is undecided, since the lowest states are too close to rank with confidence.", "The gap depends on the order: in r²SCAN+U and on the same k-points, another state, with opposed spins and no net moment, has a gap that is 0.07 eV wider."]}, "run_times": {"this_property": ["r²SCAN+U single point (18 atoms, 4×4×4 k-mesh, spin-polarised): 23 s on 4 vCPUs (AMD EPYC).", "r²SCAN+U single point, 53 runs (spin-polarised): from 11 s (18 atoms, 4×4×4 k-mesh) to 60 s (36 atoms, 32 k-points) on 16 vCPUs (AMD EPYC), summing to 25 min.", "PBEsol+U single point, 2 runs (18 atoms, spin-polarised): 11 s (48 k-points) and 28 s (196 k-points) on 4 vCPUs (AMD EPYC).", "PBEsol+U relaxation (18 atoms, 48 k-points, spin-polarised, 5 steps): 19 s on 4 vCPUs (AMD EPYC).", "PBEsol+U single point with band energies (18 atoms, 196 k-points, bands at 50 k-points, spin-polarised): 22 s on 16 vCPUs (AMD EPYC).", "PBEsol+U single point with band energies (18 atoms, 196 k-points, bands at 9 k-points, spin-polarised): 33 s on 4 vCPUs (AMD EPYC).", "PBEsol+U DFPT permittivity and Born charges with their ground state (18 atoms, 48 k-points, further k-points of its own for the field's response, spin-polarised): 32 s on 16 vCPUs (AMD EPYC).", "phonopy, phonon spectrum and thermal properties from given force constants (18 atoms): 7 s on 4 vCPUs (Intel Xeon).", "phonopy, phonon spectrum and thermal properties from given force constants (18 atoms): 24 s on 1 vCPU (Intel Xeon).", "phonopy, phonon density of states from given force constants (18 atoms): 7 s on 1 vCPU (Intel Xeon).", "phonopy, phonon dispersion from given force constants (18 atoms): 1 s on 1 vCPU (Intel Xeon).", "Together these used 7.1 vCPU-hours."]}}